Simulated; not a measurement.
{"formula": "La6P2Te3S", "space_group": "C2/m", "property": "relaxed structure and formation energy", "method": {"name": "r²SCAN+rVV10", "program": "dft"}, "notes": ["A learned potential took the relaxation's first steps, and DFT finished it. No distortion of lower symmetry was looked for, except any that an order of spins or orbitals brings, so the crystal may be unstable against one.", "The values with spin–orbit coupling rest on a further run, with no atom moved. All the others leave it out.", "The hull is built from a list of measured and predicted phases of these elements, in the same method. Most of those were relaxed by a learned potential and then loosely by DFT, which in a few left the potential's cell as it was.", "The states at the Fermi level are averaged over about 0.1 eV.", "A label such as La1 counts that element's sites, in the structure's order.", "The formation energy is relative to double hcp La, black P (measured enthalpies usually start from red P or else from white P, which lies higher), trigonal Te and orthorhombic S₈.", "Our list of phases has no other structure of this formula, so none was compared."], "structure": {"cell": {"a": 19.37, "b": 4.34, "c": 8.921, "beta": 105.58}, "sites": [["La", "4i", 0.1597, 0, 0.6036], ["La", "4i", 0.1744, 0, 0.0643], ["La", "4i", 0.4916, 0, 0.268], ["P", "4i", 0.3337, 0, 0.1677], ["Te", "2a", 0, 0, 0], ["Te", "4i", 0.3336, 0, 0.6662], ["S", "2c", 0, 0, 0.5]], "relaxed_in": "r²SCAN+rVV10", "before_relaxation": {"source": "a calculated one from the Alexandria database", "space_group": "C2/m", "cell": {"a": 19.418, "b": 4.345, "c": 8.952, "beta": 105.75}, "sites": [["La", "4i", 0.1598, 0, 0.6037], ["La", "4i", 0.1746, 0, 0.0637], ["La", "4i", 0.4914, 0, 0.2686], ["P", "4i", 0.3337, 0, 0.1679], ["Te", "2a", 0, 0, 0], ["Te", "4i", 0.3338, 0, 0.6666], ["S", "2c", 0, 0, 0.5]]}}, "values": {"formation_energy_eV_per_atom": -1.997, "energy_above_hull_meV_per_atom": 1, "cohesive_energy_eV_per_atom": 5.58, "band_gap_eV": 0.0, "states_at_fermi_level_per_eV_per_atom": 0.41, "unenhanced_sommerfeld_coefficient_mJ_per_K2_per_mol_of_atoms": 0.96, "density_g_per_cm3": 6.02, "volume_Å3_per_atom": 30.1, "magnetic_order": "none", "formation_energy_with_spin_orbit_eV_per_atom": -1.994, "band_gap_with_spin_orbit_eV": 0.0, "states_at_fermi_level_with_spin_orbit_per_eV_per_atom": 0.41, "dimensions_of_bonding": 3, "is_polar": false, "nearest_neighbours_Å": {"La–P": 2.95, "La–S": 2.97, "La–Te": 3.26}, "neighbours": {"La1": "2 P at 2.96 Å, 1 S at 2.98 Å and 3 Te (1 at 3.26 and 2 at 3.27 Å) [LaP₂STe₃ octahedron, angles 83 to 94°]", "La2": "3 P at 2.97 Å and 3 Te at 3.27 Å [LaP₃Te₃ octahedron, angles 83 to 94°]", "La3": "1 P at 2.95 Å, 2 S at 2.97 Å and 3 Te (2 at 3.27 and 1 at 3.28 Å) [LaPS₂Te₃ octahedron, angles 83 to 94°]", "P": "6 La (1 at 2.95, 2 at 2.96 and 3 at 2.97 Å)", "Te1 and Te2": "6 La at 3.26 to 3.28 Å", "S": "6 La (4 at 2.97 and 2 at 2.98 Å)"}, "lowest_mixture_of_other_formulas": [{"formula": "La8P3Te4S", "space_group": "R-3m", "share_of_atoms": 0.849, "formation_energy_eV_per_atom": -1.978, "structure_is_from": "Alexandria"}, {"formula": "La6PTe5", "space_group": "C2/m", "share_of_atoms": 0.091, "formation_energy_eV_per_atom": -1.871, "structure_is_from": "Alexandria"}, {"formula": "LaS", "space_group": "Fm-3m", "share_of_atoms": 0.061, "formation_energy_eV_per_atom": -2.466, "structure_is_from": "the Materials Project"}], "energy_above_that_mixture_meV_per_atom": 1}, "notes_on_the_results": {"notes": ["Through its 2 P, 3 Te and 1 S, La1 shares edges with 12 La, and corners with 6 La (La–P/S/Te–La 179 to 180°). Through its 3 P and 3 Te, La2 shares edges with 12 La, and corners with 6 La (La–P/Te–La 179 to 180°). Through its 1 P, 3 Te and 2 S, La3 shares edges with 12 La, and corners with 6 La (La–P/S/Te–La 180°).", "No lower state came from starting with parallel spins."], "on_the_method": {"known_error": "On compounds with a large volume per atom in our tests, it missed measured formation enthalpies by 0.06 eV per atom and volumes by 1.7% on average. Its competing phases and elements may have used any of our builds. Put on one zero, their energies agreed within 0.13 meV per atom in nine of ten, but about one magnetic run in fifty ended in another state."}}, "run_times": {"relaxation_and_ground_state": ["The learned potential PET-MAD, first guess at the structure, which DFT may not use (12 atoms): 12 s on 4 vCPUs (AMD EPYC).", "r²SCAN+rVV10 single point (12 atoms, 24 k-points, spin-polarised): 20 s on 4 vCPUs (AMD EPYC).", "r²SCAN+rVV10 single point, 4 runs (12 atoms): from 9 s (96 k-points, light settings) to 17 s (288 k-points) on 16 vCPUs (AMD EPYC), summing to 51 s.", "r²SCAN+rVV10 relaxation (12 atoms, 135 k-points, 4 steps): 19 s on 16 vCPUs (AMD EPYC).", "r²SCAN+rVV10 single point with band energies (12 atoms, 135 k-points, bands at 196 k-points): 26 s on 16 vCPUs (AMD EPYC).", "r²SCAN+rVV10 single point with density of states (12 atoms, 80 k-points, 640-point k-mesh for the density of states): 23 s on 16 vCPUs (AMD EPYC).", "r²SCAN+rVV10+SOC single point with density of states (12 atoms, 80 k-points, 640-point k-mesh for the density of states): 85 s on 16 vCPUs (AMD EPYC).", "Together these used 57 vCPU-minutes."]}}